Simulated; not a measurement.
{"formula": "SrPtRuO6", "space_group": "P312", "property": "lattice thermal conductivity", "of": {"temperature_K": 600}, "method": {"name": "the phonons' Boltzmann equation with three-phonon, four-phonon and isotope scattering but none by electrons or spins, and wave-like tunnelling between branches, on forces from r²SCAN", "program": "The DFT code, phono3py 4.13 and FourPhonon 1.3, with our own scripts for the force constants", "known_error": "In our test on six metals, against the lattice's part in published calculations that have the electrons' scattering, three came within 15% and three were about 2 to 4 times too high, and four carbides and nitrides that we checked for their high values were 4 to 9 times too high."}, "notes": ["The crystal is taken as perfectly ordered, and any mixing of its elements on one kind of site, as in a solid solution, would usually lower the conductivity, and greatly if their masses differ widely.", "The conductivity is a mean over directions, for the perfect lattice as it is at 0 K, whether or not that survives to this temperature.", "The force constants were fitted to the forces in 158 randomly displaced supercells, without the long-range forces of Born charges, which need a gap.", "The forces are those of the ferromagnetic state that was calculated, at 0 K. Heat that the spins carry is left out, and so is their scattering of phonons. That scattering would lower the lattice's part, above all where the spins are disordered.", "In r²SCAN the crystal has no gap, or one of under 0.1 eV. Heat that electrons carry, which is most of a good metal's, is left out, and so is their scattering of phonons. In our test, InAs, InSb and black phosphorus, whose calculated gaps are under 0.1 eV, came within 13% of their measured conductivities. Cu, TiC and θ-TaN came within 15% of the lattice's part in published calculations that have that scattering, but W was 4 times as high. Al was about 2 to 3.5 times as high as published even without it. TiN, HfN, TaC and NbC, which were checked for their high values, were 4 to 9 times as high as published lattice parts.", "The strongest bonds set the cubic forces' share, which says little of a loosely held atom.", "The carriers' medians are weighted by the heat that each mode carries, and that of the free path needn't be the product of the other two. These medians follow whichever modes still carry the heat, so more scattering can raise them.", "The carriers' speed along a direction is only its part that way, and the figures that name no direction are of the mean.", "Branches are counted from the lowest at each wavevector.", "The phonons' mesh has 1,331 wavevectors, and a listed mode's share of the heat is that of all its equivalent wavevectors together. The modes nearest Γ also stand for the longer waves that the mesh misses, so their shares, and those of the lowest frequencies, depend on the mesh.", "Tunnelling between branches is in the conductivity, and is left out of the shares of the heat and of the medians.", "The heat capacity and the diffusivity too are the vibrations' alone.", "The supercells' electrons are smeared by 0.2 eV, which weakens any anomaly that comes from the Fermi surface.", "Wavevectors q are in the reciprocal axes of the conventional cell.", "The values leave out spin–orbit coupling.", "The remaining notes are on the crystal's structure and ground state.", "Without a U, r²SCAN can turn an insulating oxide or halide with moments into a metal.", "The magnetic orders were compared without spin–orbit coupling, which is strong on Ru, and can change which is lowest.", "r²SCAN can give a metal moments that are too large, or that the real one lacks, and can choose the wrong order."], "caution": "Some of these results are doubtful; see the notes after them.", "structure": {"cell": {"a": 5.238, "c": 5.268}, "sites": [["Sr", "1a", 0, 0, 0], ["Pt", "1d", "1/3", "2/3", 0.5], ["Ru", "1f", "2/3", "1/3", 0.5], ["O", "6l", 0.381, 0.0072, 0.2985]], "relaxed_in": "r²SCAN", "starting_structure": "a calculated one from the Alexandria database"}, "values": {"conductivity_W_per_m_K": 2.8, "conductivity_by_axis_W_per_m_K": {"a": 3.4, "b": 3.4, "c": 1.5}, "isotopically_pure_conductivity_W_per_m_K": 2.8, "conductivity_in_100_nm_grains_W_per_m_K": 2.4, "conductivity_by_axis_within_one_100_nm_grain_W_per_m_K": {"a": 2.9, "b": 2.9, "c": 1.2}, "frequency_below_which_heat_is_carried_in_100_nm_grains_cm-1": {"50%": 67, "90%": 161}, "percent_of_heat_by_the_lowest_three_branches_in_100_nm_grains": 77, "lattice_thermal_diffusivity_mm2_per_s": 1.0, "isochoric_heat_capacity_MJ_per_m3_K": 2.77, "heat_carriers": {"median_free_path_nm": 9.3, "median_speed_km_per_s": 2.4, "median_lifetime_ps": 4.3, "percent_of_heat_capacity_that_carries_half_the_heat": 2.1}, "heat_carriers_along_the_best_direction": {"median_speed_km_per_s": 2.0, "median_lifetime_ps": 4.1, "percent_of_heat_capacity_that_carries_half_the_heat": 1.3}, "heat_carriers_along_the_worst_direction": {"median_speed_km_per_s": 1.5, "median_lifetime_ps": 6.0, "percent_of_heat_capacity_that_carries_half_the_heat": 0.53}, "frequency_below_which_heat_is_carried_cm-1": {"50%": 62, "90%": 159}, "percent_of_heat_by_frequency_cm-1": {"0 to 25": 9, "25 to 50": 28, "50 to 75": 29, "75 to 100": 13, "100 to 125": 5, "125 to 150": 5, "150 to 175": 5, "175 to 200": 1, "200 to 225": 1, "225 to 250": 1, "over 250": 5}, "percent_of_heat_by_branch": {"1": 24, "2": 24, "3": 33, "4": 1, "5": 2, "6": 3, "7 to 27": 13}, "modes_that_carry_the_most_heat": [{"branch": 3, "at": "q = (1/11, 0, 0)", "equivalent_wavevectors": 6, "frequency_cm-1": 38, "speed_km_per_s": 5.6, "lifetime_ps": 20, "percent_of_heat": 7.0}, {"branch": 3, "at": "q = (1/11, 0, 1/11)", "equivalent_wavevectors": 12, "frequency_cm-1": 44, "speed_km_per_s": 5.1, "lifetime_ps": 9.4, "percent_of_heat": 4.6}, {"branch": 3, "at": "q = (0, 0, 1/11)", "equivalent_wavevectors": 2, "frequency_cm-1": 22, "speed_km_per_s": 3.8, "lifetime_ps": 43, "percent_of_heat": 2.1}, {"branch": 2, "at": "q = (1/11, 0, 1/11)", "equivalent_wavevectors": 12, "frequency_cm-1": 22, "speed_km_per_s": 2.7, "lifetime_ps": 16, "percent_of_heat": 2.1}, {"branch": 1, "at": "q = (1/11, 0, 1/11)", "equivalent_wavevectors": 12, "frequency_cm-1": 21, "speed_km_per_s": 2.6, "lifetime_ps": 15, "percent_of_heat": 1.9}, {"branch": 3, "at": "q = (1/11, 1/11, 0)", "equivalent_wavevectors": 6, "frequency_cm-1": 65, "speed_km_per_s": 5.3, "lifetime_ps": 6.9, "percent_of_heat": 1.6}, {"branch": 3, "at": "q = (2/11, 0, 1/11)", "equivalent_wavevectors": 12, "frequency_cm-1": 76, "speed_km_per_s": 4.9, "lifetime_ps": 4.5, "percent_of_heat": 1.6}, {"branch": 3, "at": "q = (1/11, 0, 2/11)", "equivalent_wavevectors": 12, "frequency_cm-1": 55, "speed_km_per_s": 4.0, "lifetime_ps": 4.9, "percent_of_heat": 1.1}], "heat_capacity_weighted_anharmonic_linewidth_percent_of_frequency": 3.7, "cubic_forces_at_classical_thermal_displacements_percent_of_harmonic": 23, "four_phonon_percent_of_heat_carrying_phonons_scattering": 11, "tunnelling_percent_of_conductivity": 12}, "ground_state": {"method": "r²SCAN", "program": "dft", "energy_above_hull_meV_per_atom": 34, "magnetic_order": "ferromagnetic"}, "notes_on_the_results": {"notes": ["The conductivity would be 11% higher without four-phonon scattering, and unchanged in the relaxation-time approximation.", "Our own correction for the longest sound waves, which phono3py's mesh samples poorly, gives 8% of the conductivity.", "The grains' walls are taken to scatter every phonon. The conductivity in grains includes 0.32 W/(m K) of tunnelling, which was calculated again with the walls' scattering added to the modes' widths. The values by axis within one grain include tunnelling.", "Tunnelling isn't calculated again for the mean values without four-phonon scattering and with one isotope of each element, but is held at 0.32 W/(m K).", "By the fitted force constants, the lowest optical mode at Γ is 122 cm⁻¹, moving the atoms mostly perpendicular to c, with 81% of its kinetic energy on Sr and 11% on Pt; and the lowest mode of the waves that double the cell, at L, is 38 cm⁻¹, moving the atoms mostly perpendicular to c, with 34% of its kinetic energy on Pt, 28% on Sr, 20% on Ru and 19% on O. Under 40 cm⁻¹ the fit can be off by tens of cm⁻¹, and can hide a weak instability. A mode can be low because its atoms are heavy, so these shares needn't show which atom is held most loosely.", "A separate calculation of its harmonic spectrum, by frozen waves, found no imaginary mode at its own wavevectors.", "The remaining notes are on the crystal's structure and ground state.", "The Ru ions lie on a symmetry axis and, by a rough count from the net moment, may have their d level partly filled. Uniform strains that split it led to no clearly lower state, but no run started from a Jahn–Teller distortion that alternates from ion to ion. So r²SCAN could have missed a gap that needs such a distortion, or an order of the orbitals or charges."]}, "run_times": {"this_property": ["Drawing of randomly displaced supercells: 2 s on 4 vCPUs (AMD EPYC).", "r²SCAN single point, 162 runs (spin-polarised): from 14 s (27 atoms, 50 k-points) to 2.5 min (45 atoms, 84 k-points) on 16 vCPUs, summing to 1.9 h.", "phono3py and FourPhonon, phonon Boltzmann transport with three-phonon scattering and randomly sampled four-phonon processes, after a fit of force constants to given forces (9 atoms, 1,331 three-phonon q-points): 5.0 min on 16 vCPUs (AMD EPYC).", "Together these used 32 vCPU-hours."]}}